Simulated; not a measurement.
{"formula": "Mg2Pt3O8", "space_group": "C2/m", "property": "refractive index and optical absorption", "method": {"name": "r²SCAN by independent particles, moved to HSE06's gap, without excitons, local fields, phonons or spin–orbit coupling", "program": "dft", "known_error": "In our tests on 54 crystals with direct gaps over 1.2 eV, it missed the refractive index measured below the gap by 3% on average, while Abbe numbers were about a quarter too high, and absorption near the edge was often only half the measured."}, "notes": ["If p, d or f levels of Pt form a band edge, spin–orbit coupling mixes them, which can brighten a weak or forbidden transition, though not one that parity forbids, and can shrink the spread between polarisations.", "If this gap lies between the filled and the empty d levels of Pt, excitations within that shell can absorb light far below it.", "The onsets share the error of HSE06's gap. We have no test on such crystals, and in our tests on nine compounds of Pd, Pt or Ir without moments, none an oxide, fluoride or chloride, HSE06 missed the measured gap by 0.3 eV on average, either way.", "Coordinates of k are in the reciprocal axes of the conventional cell.", "The remaining notes are on the crystal's structure and ground state.", "In our tests on compounds of Rh, Ir, Pd, Pt or Au with oxygen or a halogen, the gap in r²SCAN was typically 30 to 50% narrower than HSE06's, which may itself be too wide."], "caution": "Some of these results are doubtful; see the notes after them.", "values": {"refractive_index_at_long_wavelengths": 2.31, "electronic_permittivity": 5.32, "refractive_index_at_589_nm": 2.41, "refractive_index_at_589_nm_by_polarisation": {"nearly perpendicular to the bc plane": 2.24, "along b": 2.45, "at 4° from c": 2.52}, "birefringence_at_long_wavelengths": 0.251, "birefringence_at_589_nm": 0.285, "abbe_number": 16, "onset_of_direct_absorption_at_1_per_μm_eV": 3.24, "onset_above_band_gap_eV": 0.2, "onset_of_direct_absorption_at_10_per_μm_eV": 3.66, "direct_absorption_at_589_nm_per_μm": 0, "efficiency_of_an_ideal_solar_cell_0.5_μm_thick_by_direct_absorption_percent": 2.4}, "structure": {"cell": {"a": 9.634, "b": 6.03, "c": 5.297, "beta": 100.75}, "sites": [["Mg", "4i", 0.2976, 0, 0.9202], ["Pt", "2a", 0, 0, 0], ["Pt", "4h", 0, 0.2516, 0.5], ["O", "4i", 0.1046, 0, 0.3645], ["O", "4i", 0.3961, 0, 0.6274], ["O", "8j", 0.1224, 0.2276, 0.8574]], "relaxed_in": "r²SCAN", "starting_structure": "a calculated one from the Alexandria database"}, "ground_state": {"method": "r²SCAN", "program": "dft", "energy_above_hull_meV_per_atom": 35, "magnetic_order": "none"}, "notes_on_the_results": {"notes": ["Every transition is moved up by 1.31 eV, which makes the least direct gap 3.16 eV, as in HSE06. The band gap in HSE06 is 3.04 eV, and without phonons nothing is absorbed between the two.", "The transition across r²SCAN's least direct gap, at a point near k = (0.67, 0, −0.44), is weak: its Kane energy 2|p|²/m is 0.09 eV, as a mean over polarisations. The first transition at that point whose mean Kane energy is 1 eV or more lies 2.74 eV higher.", "Some polarisation reaches 1 per μm at 3.17 eV, and at 3.43 eV all of them do, a spread of 0.26 eV. The first polarisation lies at 40° from a and the last at 18° from c, 78° apart.", "Up to 10 eV, the mean ε₂, smoothed, has a peak of 8.2 at 7.4 eV.", "Sunlight (AM1.5G) offers 1.6 mA/cm² above the band gap of 3.04 eV, of which a film 500 nm thick on a mirror, with no reflection at its front, absorbs 1.0 by direct transitions. With only the radiative loss of a perfect absorber with that gap, a film's efficiency would be 2.4%.", "Spin–orbit coupling, which is left out, widens the least direct gap by 0.07 eV, and may move the onsets by as much.", "The remaining notes are on the crystal's structure and ground state.", "Another structure of this formula, one built by analogy with a form of Ca₂Pt₃O₈, in space group R-3m, lies 8 meV per atom below the crystal."]}, "run_times": {"this_property": ["HSE06 single point with band energies (13 atoms, 75 k-points, bands at 9 k-points): 22 s on 16 vCPUs (AMD EPYC).", "r²SCAN single point with independent-particle optics, 2 runs (13 atoms, 135 k-points): 18 s (1 k-point for the optics, 34 empty bands) and 6.7 min (51 empty bands) on 4 vCPUs (AMD EPYC).", "Together these used 34 vCPU-minutes."]}}